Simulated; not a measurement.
{"formula": "SrYAgS3", "space_group": "Pnma", "property": "point defect", "of": {"defect": "S vacancy", "site": ["S", "4c", 0.1162, 0.25, 0.8743]}, "method": {"name": "HSE06 supercell at one k-point, with the atoms held where r²SCAN left them after a search in PBEsol, and corrected for its size", "program": "VASP 6.6.1, with our DFT code for the band gap and the permittivities, and pydefect 0.10.1 for the correction", "known_error": "Seven anion vacancies' levels were 0.5 eV from measured ones on average."}, "notes": ["The remaining notes are on the crystal's structure and ground state.", "r²SCAN puts Cu's and Ag's filled d levels too high, so such a compound's gap is typically 0.6 to 1.1 eV too narrow, and can close."], "caution": "Some of these results are doubtful; see the notes after them.", "structure": {"cell": {"a": 13.391, "b": 4.031, "c": 10.454}, "sites": [["Ag", "4c", 0.0021, 0.25, 0.092], ["Sr", "4c", 0.2684, 0.25, 0.5406], ["Y", "4c", 0.4843, 0.25, 0.8312], ["S", "4c", 0.1162, 0.25, 0.8743], ["S", "4c", 0.1434, 0.25, 0.2517], ["S", "4c", 0.3967, 0.25, 0.0663]], "relaxed_in": "r²SCAN", "starting_structure": "a calculated one from the Open Quantum Materials Database"}, "values": {"host_band_gap_eV": 2.38, "stable_charges": [2, 0], "further_charges_may_be_stable": true, "transition_levels": [{"charges": "+2/0", "above_valence_band_eV": 0.72, "below_conduction_band_eV": 1.67}]}, "ground_state": {"method": "r²SCAN", "program": "our DFT code", "energy_above_hull_meV_per_atom": 25, "magnetic_order": "none"}, "notes_on_the_results": {"notes": ["Charges from +2 to 0 were calculated, in a supercell of 72 atoms whose images lie 10.5 Å apart. There, at one mean-value k-point, away from Γ, VASP relaxed eight defect structures with PBEsol, and then, with r²SCAN, the best at each charge that the defect held. A relaxation stops, often at its first step in the second functional, once it is predicted to gain under 4 meV more in the first or 8 meV in the second, and that gain is counted. One that runs out of steps may have up to 50 meV left. The size correction (after Kumagai and Oba) uses a static permittivity taken as 12.6 to 18.6 by axis. In our DFT code's perturbation theory with r²SCAN a polar vibration is too near zero in frequency to fix the permittivity, and that vibration is taken as real and very soft. Of three sites it is on the one that is lowest at a charge of +2, by 0.47 and 0.73 eV in PBEsol. Its other charges were started only there, and on another site its levels may differ.", "VASP then ran HSE06 on three of the defect's structures and on the perfect cell, with the atoms held. Those are the states that were stable in r²SCAN or might become so, and the hybrid hasn't tested any other charge. The valence-band top is the perfect cell's highest level, moved by r²SCAN's step from its k-point to the true top, and the gap of 2.4 eV is HSE06's by our DFT code.", "As the Fermi level rises through the gap, the defect's charge goes from +2 to 0. (+2/0) lies 0.72 eV above the valence-band top and 1.67 eV below the conduction-band bottom. It takes more than one electron at once, but there the charge +1 lies 0.02 eV higher, so near that a negative U isn't shown. No negative state was found to be stable in the gap.", "Counting from the valence-band top, the study from r²SCAN's energies, in the same gap, has (+2/0) at 0.66 eV.", "At a charge of +2, its 3 nearest Ag (at first 2.59 to 2.74 Å away) move about 0.2 Å outwards, its nearest Y (at first 2.78 Å away) moves about 0.25 Å outwards, and its 2 nearest Sr (at first 3.08 Å away) move about 0.3 Å outwards. At a charge of 0, its 3 nearest Ag (at first 2.59 to 2.74 Å away) move by up to 0.3 Å outwards and 0.7 Å inwards, its nearest Y (at first 2.78 Å away) moves by under 0.05 Å on average, and its 2 nearest Sr (at first 3.08 Å away) move about 0.4 Å outwards.", "No run was made at a negative charge, since the search stops where PBEsol shows no level of the defect's own for more electrons, so such a state isn't ruled out.", "The remaining notes are on the crystal's structure and ground state.", "Another structure of this formula, one from OQMD in space group C2/m, lies 21 meV per atom below the crystal."]}, "run_times": {"this_property": ["Our DFT code, r²SCAN single point (24 atoms, 20 k-points): 25 s on 4 vCPUs (Intel Xeon).", "Our DFT code, HSE06 single point (24 atoms, 24 k-points): 2.7 min on 32 vCPUs (Intel Xeon).", "Our DFT code, r²SCAN single point with band energies (24 atoms, 63 k-points, bands at 4 k-points): 19 s on 16 vCPUs (Intel Xeon).", "Our DFT code, r²SCAN DFPT Γ-point phonons, permittivity and Born charges with their ground state (24 atoms, 32 k-points, further k-points of its own for the field's response): 3.9 min on 16 vCPUs (Intel Xeon).", "Our DFT code, r²SCAN DFPT Γ-point phonons with their ground state (24 atoms, 108 k-points): 1.7 min on 16 vCPUs (AMD EPYC).", "pydefect, finite-size charge corrections, 10 runs: 2 to 3 s each on 4 vCPUs, summing to 21 s.", "Its runs, timed or not, include those on the perfect crystal, and the semilocal search for the defect's structures."]}}